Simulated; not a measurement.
{"material": "amorphous SiO₂/largely crystalline HfO₂ with an oxide layer of 75% Ge and 25% Ca", "family": "dipole layers between amorphous silica and largely crystalline hafnia", "design": {"dopant": "Ge", "codopant": "Ca", "share": 25}, "added_cations_1e14_per_cm2": {"Ca": 1.81, "Ge": 5.44}, "method": "Learned potentials made this structure. NEP89 quenched the two films, and PET-MAD relaxed them, and then, with every mass set to 25 u, melted the middle of the stack at 5000 K, held it at 3200 K for 4.5 ps, cooled it to 1400 K in 9 ps and then to 100 K, and relaxed it. r²SCAN at 500 eV (PAW, Γ point, dipole correction) then relaxed it for up to 12 steps, towards 0.12 eV/Å. Atoms tagged 0 stayed where the potentials put them, and those tagged 2 moved as one body. The undoped stacks' and crystalline oxides' values were calculated beforehand in the DFT code, with the same PAW files. A threshold shift is the vacuum step of a blank, which is the same stack with a layer of HfO₂, less this stack's.", "check_against_measurements": "This method missed its check: for six elements, differences between mean shifts were 0.32 V off, where 0.25 was allowed and predicting no change gives 0.44. That supports a large change's direction, and not its size. The other quantities are unchecked. No measured shift was compared for Ca. No measured shift was compared for Ge.", "limits": "There is no silicon channel, gate metal or fixed charge, and the layer was put at the interface by hand. The potentials have no explicit long-range electrostatics. PET-MAD's energies favour large dipoles more than r²SCAN's do, so it probably exaggerates differences between layers. The slab's free faces can set its gap. The melt's height is fixed by an assumed volume for each oxide, which the added thickness mostly repeats.", "note": "This is one small glass. Its step scatters from glass to glass by 0.6 to 1.2 V, depending on the layer, so only the mean of many is a prediction. A state's shares are as the DFT code divides it among the atoms, and another division would give other shares.", "zero_of_the_shifts": "The blank only adds HfO₂ to HfO₂, which should shift nothing, yet its vacuum step lies 0.26 ± 0.05 V from that of the stack with no layer, for an unknown cause. So the zero of these shifts is unsure by about that much, and those from the blank were mostly more negative than the measured ones. This layer's mean shift is negative from the blank and positive from the stack with no layer, so the calculation doesn't show which way it moves a threshold.", "threshold_shift_of_all_cells_V": {"mean": -0.26, "standard_error": 0.087, "cells": 128, "mean_from_the_stack_with_no_layer": 0.005}, "r2SCAN": {"vacuum_step_hafnia_less_silica_eV": -1.718, "slab_gap_eV": 3.32, "highest_filled_state_shares": {"Si": 0.04, "O": 0.95, "Hf": 0.0, "Ge": 0.0, "Ca": 0.02}, "lowest_empty_state_shares": {"Si": 0.02, "O": 0.59, "Hf": 0.16, "Ge": 0.22, "Ca": 0.02}, "threshold_shift_V": 0.239, "largest_force_left_eV_per_angstrom": 0.079, "dopants": {"Ca": {"effective_coordination_number": 3.46, "oxygen_bond_angstrom": 2.209, "share_of_its_oxygens_on_Si": 0.75, "share_of_its_oxygens_on_Hf": 0.12}, "Ge": {"effective_coordination_number": 4.19, "oxygen_bond_angstrom": 1.775, "share_of_its_oxygens_on_Si": 0.25, "share_of_its_oxygens_on_Hf": 0.55}}, "Si_O_Si_bridges": 42, "oxygens_on_one_Si": 12, "O_O_bonds": 0}, "structure_from_the_learned_potentials": {"cell_angstrom": [10.5, 10.5, 29.0], "elements": "Si O Si O O O O O O Si O O Si O O O Si O O O Si O O O Si O O O O O Si O Si Si Si Si Si Si O O O O O Si Si O O O Si O O Si O Si Si O O Si O Si O O O O Si O O O O O Si O O Hf O O O O O O O O Hf Hf O Hf O O Hf O O O O O O O O O Hf Hf Hf Hf Hf Hf Hf O Hf O O O O O Hf Hf Hf Hf O O O Hf O O O Hf O O O Hf O O O O O Hf Hf O O O O Hf O Hf O O O O O Ge Ca O O O Ca O O O O O Ge Ge Ge Ge O Ge O O", "tags": "0010100110000100011111110000010100001110001101101101011001100100011011102112212211121121212121122212121112211112112122112222112222121221121212211111111111111111111111", "positions_angstrom": [[4.132, 8.754, 5.984], [2.688, 8.373, 5.283], [1.144, 0.818, 12.379], [7.721, 10.191, 6.346], [10.272, 8.455, 11.501], [3.812, 10.216, 6.592], [1.936, 1.716, 6.103], [5.92, 2.37, 10.713], [2.25, 6.962, 15.123], [5.612, 3.394, 6.696], [0.353, 2.418, 8.193], [10.269, 0.332, 6.699], [8.254, 7.881, 8.52], [9.176, 2.798, 10.346], [8.756, 3.938, 7.955], [3.432, 5.638, 8.403], [9.342, 2.672, 8.786], [2.598, 2.887, 10.366], [2.835, 4.588, 12.357], [6.877, 4.748, 10.771], [2.875, 4.454, 10.701], [4.461, 4.62, 10.381], [8.092, 5.031, 13.254], [1.91, 5.672, 10.153], [0.407, 1.832, 6.654], [3.043, 1.366, 8.372], [9.001, 9.326, 8.503], [4.945, 4.82, 6.273], [0.233, 7.231, 5.604], [1.752, 0.54, 10.917], [9.237, 6.753, 6.043], [3.296, 7.916, 9.928], [8.638, 3.799, 6.328], [2.546, 6.866, 9.028], [3.883, 5.871, 6.848], [1.753, 7.31, 6.13], [9.621, 5.045, 12.681], [6.681, 4.964, 12.406], [4.223, 0.483, 10.508], [9.83, 2.774, 5.827], [2.514, 5.866, 5.952], [5.71, 3.415, 8.301], [10.025, 3.502, 12.574], [1.557, 0.033, 15.317], [7.04, 8.724, 6.126], [5.949, 6.332, 12.911], [1.158, 10.24, 13.672], [8.46, 1.379, 8.308], [5.758, 3.788, 9.928], [10.061, 0.976, 12.145], [4.424, 7.41, 6.872], [9.011, 7.543, 11.347], [5.634, 8.903, 5.322], [6.701, 7.654, 13.53], [9.218, 2.292, 11.872], [9.16, 6.843, 7.666], [8.917, 5.226, 5.615], [2.966, 1.3, 10.019], [7.973, 7.57, 10.063], [3.354, 1.25, 6.804], [6.888, 8.104, 7.648], [9.502, 5.972, 11.378], [7.098, 3.296, 6.031], [4.581, 2.198, 6.292], [8.854, 0.055, 7.458], [5.442, 1.06, 13.163], [5.843, 3.685, 12.942], [1.863, 7.658, 7.75], [8.018, 7.896, 12.626], [5.578, 8.817, 13.352], [6.177, 2.204, 12.318], [8.114, 7.74, 5.38], [9.076, 1.652, 23.663], [6.729, 1.628, 17.583], [7.894, 5.352, 19.96], [6.267, 1.65, 23.713], [9.077, 5.154, 23.661], [10.352, 8.788, 19.813], [1.337, 3.401, 21.902], [3.832, 8.65, 23.664], [2.933, 6.856, 17.849], [2.885, 3.738, 17.72], [1.207, 8.959, 18.258], [10.371, 10.399, 23.29], [8.296, 1.652, 20.088], [3.877, 3.283, 19.54], [3.827, 1.657, 23.659], [7.399, 3.384, 18.387], [7.704, 1.652, 22.19], [5.083, 1.62, 19.057], [3.868, 6.9, 21.704], [2.678, 10.288, 18.047], [9.083, 8.653, 23.664], [5.385, 3.23, 16.918], [2.676, 8.546, 20.003], [3.824, 5.154, 23.665], [6.266, 5.15, 23.715], [3.862, 3.408, 21.704], [6.3, 4.942, 17.719], [5.121, 6.901, 23.29], [6.29, 8.769, 17.54], [2.456, 5.152, 22.188], [8.967, 3.575, 19.627], [9.262, 7.007, 19.576], [4.167, 6.936, 19.53], [6.587, 3.401, 21.901], [10.374, 6.901, 23.286], [7.775, 1.994, 12.479], [7.866, 8.509, 20.126], [7.273, 10.35, 18.395], [10.491, 2.964, 18.356], [9.113, 3.4, 21.707], [1.241, 5.146, 18.399], [4.965, 10.303, 14.628], [7.704, 5.152, 22.19], [3.812, 10.5, 19.562], [9.116, 10.4, 21.706], [1.017, 5.152, 23.711], [5.078, 4.927, 19.412], [8.881, 10.225, 19.644], [1.017, 1.65, 23.717], [6.273, 8.653, 23.716], [6.59, 10.4, 21.898], [5.116, 3.402, 23.288], [4.582, 5.459, 16.138], [5.069, 8.922, 19.141], [6.592, 6.902, 21.903], [5.124, 10.4, 23.288], [1.34, 10.402, 21.902], [3.867, 10.398, 21.707], [1.869, 2.064, 13.101], [9.117, 6.903, 21.704], [8.267, 7.872, 17.61], [2.459, 8.652, 22.19], [2.453, 1.652, 22.191], [2.692, 1.712, 20.121], [2.645, 5.161, 19.994], [1.343, 6.903, 21.896], [10.343, 0.166, 18.232], [10.367, 3.4, 23.29], [8.553, 1.66, 16.703], [7.709, 8.652, 22.191], [1.024, 8.65, 23.713], [5.754, 6.88, 18.101], [2.217, 4.366, 15.047], [0.357, 5.664, 13.547], [0.867, 1.416, 15.888], [2.75, 3.431, 13.625], [0.649, 8.072, 13.433], [7.874, 5.396, 16.58], [1.068, 9.267, 16.177], [5.992, 0.125, 16.28], [4.827, 9.012, 10.853], [3.15, 0.152, 15.132], [10.024, 7.103, 15.328], [0.406, 7.003, 18.227], [4.673, 8.396, 16.063], [10.346, 5.127, 19.786], [3.651, 7.0, 16.215], [10.218, 1.63, 17.208], [3.798, 3.801, 16.166], [0.893, 5.733, 15.243], [7.194, 7.678, 15.111], [8.501, 6.927, 16.111], [0.362, 4.878, 16.62], [4.01, 2.804, 14.723]]}, "structure_after_r2SCAN": {"cell_angstrom": [10.5, 10.5, 29.0], "elements": "Si O Si O O O O O O Si O O Si O O O Si O O O Si O O O Si O O O O O Si O Si Si Si Si Si Si O O O O O Si Si O O O Si O O Si O Si Si O O Si O Si O O O O Si O O O O O Si O O Hf O O O O O O O O Hf Hf O Hf O O Hf O O O O O O O O O Hf Hf Hf Hf Hf Hf Hf O Hf O O O O O Hf Hf Hf Hf O O O Hf O O O Hf O O O Hf O O O O O Hf Hf O O O O Hf O Hf O O O O O Ge Ca O O O Ca O O O O O Ge Ge Ge Ge O Ge O O", "tags": "0010100110000100011111110000010100001110001101101101011001100100011011102112212211121121212121122212121112211112112122112222112222121221121212211111111111111111111111", "positions_angstrom": [[4.132, 8.754, 5.984], [2.688, 8.373, 5.283], [0.991, 0.788, 12.205], [7.721, 10.191, 6.346], [10.24, 8.39, 11.33], [3.812, 10.216, 6.592], [1.936, 1.716, 6.103], [5.899, 2.37, 10.678], [2.143, 6.984, 14.887], [5.612, 3.394, 6.696], [0.353, 2.418, 8.193], [10.269, 0.332, 6.699], [8.254, 7.881, 8.52], [9.112, 2.825, 10.337], [8.756, 3.938, 7.955], [3.432, 5.638, 8.403], [9.342, 2.672, 8.786], [2.38, 2.936, 10.264], [2.695, 4.603, 12.268], [6.781, 4.787, 10.724], [2.763, 4.467, 10.626], [4.36, 4.537, 10.359], [8.021, 5.049, 13.178], [1.839, 5.72, 10.092], [0.407, 1.832, 6.654], [3.043, 1.366, 8.372], [9.001, 9.326, 8.503], [4.945, 4.82, 6.273], [0.233, 7.231, 5.604], [1.502, 0.567, 10.697], [9.237, 6.753, 6.043], [3.325, 7.913, 9.914], [8.638, 3.799, 6.328], [2.546, 6.866, 9.028], [3.883, 5.871, 6.848], [1.753, 7.31, 6.13], [9.531, 5.032, 12.57], [6.599, 5.007, 12.354], [4.006, 0.597, 10.672], [9.83, 2.774, 5.827], [2.514, 5.866, 5.952], [5.71, 3.415, 8.301], [9.954, 3.488, 12.566], [1.427, 0.068, 15.106], [7.04, 8.724, 6.126], [5.888, 6.386, 12.844], [1.077, 10.21, 13.472], [8.46, 1.379, 8.308], [5.7, 3.788, 9.906], [9.897, 0.937, 12.081], [4.424, 7.41, 6.872], [8.961, 7.498, 11.261], [5.634, 8.903, 5.322], [6.635, 7.737, 13.381], [9.12, 2.3, 11.856], [9.16, 6.843, 7.666], [8.917, 5.226, 5.615], [2.801, 1.356, 9.989], [7.88, 7.573, 10.033], [3.354, 1.25, 6.804], [6.888, 8.104, 7.648], [9.392, 5.91, 11.239], [7.098, 3.296, 6.031], [4.581, 2.198, 6.292], [8.854, 0.055, 7.458], [5.358, 1.118, 13.105], [5.75, 3.742, 12.898], [1.863, 7.658, 7.75], [8.019, 7.883, 12.564], [5.536, 8.896, 13.108], [6.103, 2.262, 12.291], [8.114, 7.74, 5.38], [8.913, 1.778, 23.389], [6.592, 1.723, 17.337], [7.732, 5.474, 19.664], [6.104, 1.776, 23.439], [8.914, 5.281, 23.386], [10.201, 8.897, 19.576], [1.174, 3.527, 21.627], [3.669, 8.777, 23.39], [2.808, 6.977, 17.598], [2.736, 3.839, 17.512], [1.069, 9.062, 18.032], [10.208, 10.525, 23.015], [8.127, 1.763, 19.808], [3.767, 3.378, 19.282], [3.664, 1.783, 23.385], [7.263, 3.487, 18.118], [7.542, 1.778, 21.916], [4.952, 1.712, 18.828], [3.705, 7.026, 21.43], [2.508, 10.429, 17.792], [8.92, 8.779, 23.389], [5.232, 3.319, 16.722], [2.524, 8.678, 19.738], [3.661, 5.281, 23.39], [6.103, 5.276, 23.44], [3.699, 3.534, 21.43], [6.167, 5.053, 17.482], [4.958, 7.027, 23.016], [6.186, 8.86, 17.29], [2.293, 5.278, 21.914], [8.817, 3.675, 19.349], [9.116, 7.119, 19.314], [4.037, 7.053, 19.264], [6.424, 3.528, 21.626], [10.211, 7.027, 23.011], [7.691, 2.06, 12.505], [7.708, 8.627, 19.856], [7.14, 10.451, 18.139], [10.33, 3.026, 18.109], [8.95, 3.526, 21.432], [1.094, 5.246, 18.193], [4.819, 10.301, 14.448], [7.541, 5.278, 21.915], [3.66, 10.615, 19.291], [8.953, 10.526, 21.432], [0.855, 5.278, 23.437], [4.934, 5.046, 19.166], [8.736, 10.336, 19.376], [0.854, 1.776, 23.443], [6.11, 8.779, 23.441], [6.428, 10.526, 21.623], [4.954, 3.528, 23.013], [4.445, 5.522, 15.91], [4.913, 9.036, 18.852], [6.429, 7.029, 21.629], [4.961, 10.526, 23.014], [1.177, 10.528, 21.627], [3.704, 10.524, 21.432], [1.751, 2.028, 12.9], [8.954, 7.029, 21.429], [8.174, 7.958, 17.406], [2.296, 8.779, 21.916], [2.29, 1.778, 21.916], [2.549, 1.839, 19.852], [2.505, 5.296, 19.748], [1.18, 7.029, 21.621], [10.192, 0.26, 17.969], [10.204, 3.526, 23.016], [8.402, 1.748, 16.434], [7.546, 8.778, 21.917], [0.861, 8.776, 23.438], [5.611, 6.987, 17.838], [2.052, 4.368, 14.894], [0.275, 5.7, 13.366], [0.699, 1.458, 15.61], [2.572, 3.402, 13.482], [0.626, 8.058, 13.256], [7.727, 5.502, 16.326], [0.934, 9.306, 15.961], [5.843, 0.198, 16.067], [4.829, 9.153, 10.694], [3.015, 0.209, 14.946], [9.921, 7.165, 15.116], [0.286, 7.101, 18.012], [4.545, 8.461, 15.793], [10.186, 5.222, 19.55], [3.534, 7.064, 15.973], [10.064, 1.714, 16.934], [3.653, 3.862, 15.962], [0.775, 5.773, 15.057], [7.083, 7.847, 14.975], [8.404, 7.023, 15.902], [0.19, 4.962, 16.434], [3.849, 2.812, 14.559]]}, "run_times": ["melt and quench of 2 cells with the learned potential PET-MAD, 64 runs (166 atoms): 2,285 to 4,811 s each on 4 vCPUs (AMD EPYC, Intel Xeon).", "r²SCAN relaxation, 128 runs (166 atoms): 95 to 694 s each on 16 vCPUs (AMD EPYC, Intel Xeon).", "HSE06 single point, 4 runs (166 atoms): 393 to 558 s each on 16 vCPUs (AMD EPYC)."]}